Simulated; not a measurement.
{"fragment": "MoCl5", "formula": "MoCl5", "covered_by": "Si*, 12 in the cell, or 8.9 a nm²", "face": "Mo₃Si(110)", "about": "Part of a network of reactions for the thermal atomic layer deposition of Mo3Si on itself. The slab was cut from the crystal at rev-vdW-DF2's lattice (a = 4.891 Å), and is 6.7 Å thick, with its lowest 44% of atoms held and Si outermost. In rev-vdW-DF2 it had the lowest surface energy of 15 endings of 5 low-index faces that aren't polar, each in its smallest cell, at chemical potentials midway between those of the film's equilibria with its two neighbouring solids. In rev-vdW-DF2's tests of this slab with Cl, CO and an adatom, a finer k-mesh than the energies' moved an energy of adsorption by up to 0.008 eV (0.5%), a wider cell (where the site was the same) by 0.005 eV (0.3%), and more held layers by 0.05 eV (3.1%), where the percentages are of those energies' mean size.", "method": "Plane-wave PAW DFT in our DFT code. rev-vdW-DF2 made the structures and vibrations, from starts that learned potentials proposed, and r²SCAN+rVV10, optB88-vdW and RPBE are single points on those structures. optB88-vdW is close kin to rev-vdW-DF2, so their agreement shows little. RPBE has no dispersion, so it binds large fragments too weakly, to the slab and to each other. A star marks what is adsorbed. Energies are electronic, with no zero-point energy unless they say so. PET-MAD ran with D3 dispersion. The slab is Mo48Si24, with its lowest 32 atoms held, in a cell of 1.35 nm² by 25 Å, with a dipole correction. Its k-mesh is 2×2 shifted for structures and 3×3 shifted for energies, which are extrapolated from a Gaussian smearing of 0.2 eV. Each energy had a search for lower electronic states. rev-vdW-DF2's also tested for a magnet, and the other methods have spin only where it found one. In a bond or a structure the slab's atoms are marked (s) and the layer's (l), and z is from the slab's highest atom under the layer alone. Atoms count as bonded within 1.22 times the sum of their covalent radii plus 0.1 Å, and hollows of different stacking aren't told apart. Wavenumbers are with the slab held still, so by the reduced mass the stretch of a bond to one of its atoms is too low, by up to about half where that atom is much the lighter. The layer is held still too, so the stretch of a heavy atom's bond to one of its light atoms can be several times too low. The layer serves as the surface. Its atoms stay near their places in the lowest arrangement found in which all touch the slab, and none of the slab's moves by over about 1.8 Å. Each energy is taken against that layer alone. Whatever the equation names is added to the whole layer. Whether such a layer would form, or last at a process's temperature, isn't tested here.", "the_layer_alone_in_rev-vdW-DF2": {"copies_by_their_bonds": {"Si to 3 Mo and 2 Si": 6, "Si to 2 Mo and 2 Si": 4, "Si to 3 Mo and 1 Si": 2}, "contacts_of_bonding_length_between_copies": {"Si–Si": 9}}, "known_errors": ["Against 9 binding energies of H, O and small molecules on Ru, Rh and Ir, derived from measurements, the mean absolute error was 0.33 eV (29% of the mean size) in rev-vdW-DF2, 0.49 (43%) in r²SCAN+rVV10, 0.33 (29%) in optB88-vdW and 0.29 (25%) in RPBE. In rev-vdW-DF2, all of them were too strong. RPBE's error is mostly that of NH₃ and two alkanes, which it binds too weakly or not at all. In rev-vdW-DF2, 7 differences between them of over 0.2 eV (0.61 on average) were 25% off, and 100% had the right sign. So rev-vdW-DF2 missed our pass mark (0.2 eV and 25%, with differences under 50% off and 85% right in sign). Trends between faces are barely tested. No measured case had a halogen, a precursor or a large ligand, or was on Mo or a compound.", "In all 26 whole reactions that were checked against tabulated enthalpies (of metal halides, carbonyls and RuO₄), all four methods put the way from the gaseous precursor to the film too far uphill, by a mean 1.6 to 1.9 eV a molecule (47% to 57% of the mean size). Their spread doesn't show this error, and how it's shared among the steps is unknown.", "That check is of clean faces. Among spectators only two values were checked, water's binding among O on Ru and CO's barrier to burning among O on Rh (with 0.44 of a layer, against the measured 0.5), and the mean absolute error was 0.18 eV (20% of the mean size) in rev-vdW-DF2, 0.33 (37%) in r²SCAN+rVV10, 0.18 (21%) in optB88-vdW and 0.27 (30%) in RPBE. These are too few for a pass.", "A lower arrangement may exist. A fragment that is no step's reactant has seldom had such a start.", "Of 161 random states and tops on covered faces, a search twice as long from another seed found one lower by over 0.1 eV for 29 (18%), by 1.12 eV at most, and only a higher one for 25. It found one for 1 of the 2 that had none.", "In 14 random cases with no spin in the narrower cells, VASP's r²SCAN+rVV10 gave the saddles' heights over their two ends within 0.008 eV of this program's on average (1.0% of their mean size), and 0.04 eV at worst."], "search": "The learned potential PET-MAD relaxed 112 starts, and then 96 changes to the lowest. The starts brought the free molecule down onto the layer, and as that could bond its centre to the surface, 72 more were docked. Another learned potential relaxed the lowest again, with more starts. DFT relaxed 5 of the proposed structures.", "reaction": "MoCl5(g) → MoCl5*", "its_energy_eV": {"covered": {"rev-vdW-DF2": -2.8, "r²SCAN+rVV10": -3.09, "optB88-vdW": -2.87, "RPBE": -1.45, "range": "1.64 eV, 64% of their mean size (0.29 eV without RPBE)", "signs": "agree"}, "clean": {"rev-vdW-DF2": -3.71, "r²SCAN+rVV10": -3.9, "optB88-vdW": -3.64, "RPBE": -2.01}}, "rise_from_the_clean_face_eV": {"rev-vdW-DF2": 0.92, "r²SCAN+rVV10": 0.81, "optB88-vdW": 0.77, "RPBE": 0.57, "range": "0.35 eV, 46% of their mean size (0.15 eV without RPBE)", "signs": "agree"}, "in_rev-vdW-DF2": {"bonded": "Mo to 2 Si; Cl to 1 Si (×2)", "bonded_on_the_clean_face": "Mo to 2 Mo and 2 Si; Cl to 1 Mo (×2); Cl to 1 Si (×2)", "bonds_to_the_slab_Å": {"Mo1–Si(l)": [2.51, 2.53], "Cl2–Si(l)": [2.2], "Cl6–Si(l)": [2.19]}, "own_bonds_Å": {"Mo1–Cl2": 2.72, "Mo1–Cl3": 2.3, "Mo1–Cl4": 2.34, "Mo1–Cl5": 2.31, "Mo1–Cl6": 2.7}, "bader_charge_e": -1.45, "bader_charges_e": {"Mo1": 1.29, "Cl2": -0.65, "Cl3": -0.46, "Cl4": -0.5, "Cl5": -0.49, "Cl6": -0.65}, "work_function_eV": {"the_layer_alone": 4.97, "with_it": 5.7}, "moment_of_the_cell_μB": 1.01, "structure_Å": "Mo1 0.00 0.00 3.52; Cl2 0.36 -2.68 3.22; Cl3 -0.45 -0.68 5.67; Cl4 2.34 0.15 3.64; Cl5 -0.25 2.30 3.62; Cl6 -2.68 -0.30 3.31; Si(l) 0.49 -1.35 1.47; Si(l) -1.52 0.12 1.50"}, "doubts": ["Some of these results are doubtful; see the notes after them."], "notes_on_the_results": {"doubts": ["On PET-MAD 15 of 112 starts of MoCl5* broke up, so it may split as it lands. Its state is only the lowest that stayed whole.", "On PET-MAD 14 of 112 starts of MoCl5* on the clean face broke up, so it may split as it lands. Its state is only the lowest that stayed whole."]}, "run_times": ["a search for a fragment's layers with the learned potential PET-MAD (104 atoms): 2,033 s on 16 vCPUs (AMD EPYC).", "anneals by molecular dynamics, and relaxations with a learned potential, and not DFT (84 atoms): 94 s on one shared H100.", "relaxations with a learned potential, and not DFT, 2 runs (84 to 90 atoms): 1 to 30 s each on one shared H100.", "rev-vdW-DF2 relaxation of a slab in our DFT code, 9 runs (84 to 90 atoms): 54 to 341 s each on 16 vCPUs (AMD EPYC, Intel Xeon).", "rev-vdW-DF2 single point on a slab in our DFT code, with a search for lower electronic states, 4 runs (84 to 90 atoms): 22 to 727 s each on 16 vCPUs (AMD EPYC, Intel Xeon).", "a search for a fragment's poses with the learned potential PET-MAD (90 atoms): 1,367 s on 16 vCPUs (AMD EPYC).", "r²SCAN+rVV10 single point on a slab in our DFT code, with a search for lower electronic states, 2 runs (84 to 90 atoms): 233 to 514 s each on 16 vCPUs (AMD EPYC, Intel Xeon).", "optB88-vdW single point on a slab in our DFT code, with a search for lower electronic states, 2 runs (84 to 90 atoms): 70 to 243 s each on 16 vCPUs (AMD EPYC, Intel Xeon).", "RPBE single point on a slab in our DFT code, with a search for lower electronic states, 2 runs (84 to 90 atoms): 61 to 298 s each on 16 vCPUs (Intel Xeon).", "rev-vdW-DF2 force constants of an adsorbate by finite differences in our DFT code (90 atoms): 826 s on 16 vCPUs (AMD EPYC)."]}